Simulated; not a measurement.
{"series": "Wet etching by water, with 4 further water molecules: Si–SiH₃, with OH or SiH₃ on the centre", "what_changes": "the number of SiH₃ groups on the centre", "about": "These values are gathered from the members' own records, and the series may have further members that aren't given here. A pair of members is compared in the methods that have both. The methods disagree on it if two put it in opposite orders, each by more than any stated margin, and it's otherwise too close to tell if one is within that margin. Signs are counted likewise. A percentage is null where the mean size is within the margin. Agreement between methods doesn't show that they're right.", "quantities": [{"quantity": "the free-energy barrier at 25 °C, in kJ/mol, as the largest rise from the separate reactants, their complex or an intermediate", "methods_and_checks": ["Each cluster is a free molecule, whose name gives the bond that breaks after a dash, or as atoms 1 and 2 of its SMILES, and one step's rate isn't a film's etch rate. The functionals' values are def2-TZVPD single points by PySCF 2.15.1, in SMD water unless another continuum is named, on B3LYP-D4's structures, which a learned potential proposed, and with B3LYP-D4's vibrations. Any CCSD(T) is Psi4 1.11's DLPNO, with MP2's correction to the basis limit and ωB97M-V's solvation. The separate reactants are the cluster alone, and the etchant with its waters, each at 1 mol/L but for water, which is pure. Every method's barrier is along the path whose top is the lowest found by ωB97M-V, though it may start from a minimum beside that path, and every method's highest free energy is on that same path, which needn't be the lowest by the other methods. These calculations missed their check against measurements. ωB97M-V's barriers are 13 kJ/mol (17%) off on average for molecules in water, and order 49 of 53 clearly different pairs rightly, but its differences are about as far off as the measured ones are large. Against films' etch rates it's 27 kJ/mol (30%) off for Si, Ge and their compounds, and 44 (54%) too low for metals' oxides. It orders only 24 of 35 clear pairs of films rightly, and wrongly makes nitride faster than silica in dilute HF, and Ge slower than Si in H₂O₂."], "members": [{"member": "Si(OH)₃–SiH₃", "note": "Associative.", "ωB97M-V": 92.8, "PBE0-D3(BJ)": 88.6, "r²SCAN-D4": 84.2, "LC-ωPBE-D3(BJ)": 106.7, "CCSD(T)": 106.3, "ωB97M-V in C-PCM": 98.0}, {"member": "Si(SiH₃)(OH)₂–SiH₃", "note": "Direct.", "ωB97M-V": 88.2, "PBE0-D3(BJ)": 84.2, "r²SCAN-D4": 78.9, "LC-ωPBE-D3(BJ)": 102.1, "ωB97M-V in C-PCM": 95.1}, {"member": "Si(SiH₃)₂(OH)–SiH₃", "note": "Associative.", "ωB97M-V": 102.1, "PBE0-D3(BJ)": 101.7, "r²SCAN-D4": 94.8, "LC-ωPBE-D3(BJ)": 114.2, "ωB97M-V in C-PCM": 113.5}], "agreement": {"margin": 4.0, "all methods": {"on_each_member's_sign": {"agree": 3, "disagree": 0}, "on_each_pair's_order": {"agree": 2, "disagree": 0, "too_close_to_tell": 1}}, "PBE0-D3(BJ) against ωB97M-V": {"on_each_member's_sign": {"agree": 3, "disagree": 0}, "on_each_pair's_order": {"agree": 3, "disagree": 0}, "mean_difference": -2.87, "mean_absolute_difference_as_percent_of_the_mean_size": 3.0, "mean_absolute_difference_in_changes_between_members_as_percent_of_their_mean_size": 27.3}, "r²SCAN-D4 against ωB97M-V": {"on_each_member's_sign": {"agree": 3, "disagree": 0}, "on_each_pair's_order": {"agree": 3, "disagree": 0}, "mean_difference": -8.4, "mean_absolute_difference_as_percent_of_the_mean_size": 8.9, "mean_absolute_difference_in_changes_between_members_as_percent_of_their_mean_size": 14.4}, "LC-ωPBE-D3(BJ) against ωB97M-V": {"on_each_member's_sign": {"agree": 3, "disagree": 0}, "on_each_pair's_order": {"agree": 3, "disagree": 0}, "mean_difference": 13.3, "mean_absolute_difference_as_percent_of_the_mean_size": 14.1, "mean_absolute_difference_in_changes_between_members_as_percent_of_their_mean_size": 12.9}, "ωB97M-V in C-PCM against ωB97M-V": {"on_each_member's_sign": {"agree": 3, "disagree": 0}, "on_each_pair's_order": {"agree": 2, "disagree": 0, "too_close_to_tell": 1}, "mean_difference": 7.83, "mean_absolute_difference_as_percent_of_the_mean_size": 8.3, "mean_absolute_difference_in_changes_between_members_as_percent_of_their_mean_size": 44.6}}}, {"quantity": "the path's highest free energy above the separate reactants at 25 °C, in kJ/mol", "methods_and_checks": ["Each cluster is a free molecule, whose name gives the bond that breaks after a dash, or as atoms 1 and 2 of its SMILES, and one step's rate isn't a film's etch rate. The functionals' values are def2-TZVPD single points by PySCF 2.15.1, in SMD water unless another continuum is named, on B3LYP-D4's structures, which a learned potential proposed, and with B3LYP-D4's vibrations. Any CCSD(T) is Psi4 1.11's DLPNO, with MP2's correction to the basis limit and ωB97M-V's solvation. The separate reactants are the cluster alone, and the etchant with its waters, each at 1 mol/L but for water, which is pure. Every method's barrier is along the path whose top is the lowest found by ωB97M-V, though it may start from a minimum beside that path, and every method's highest free energy is on that same path, which needn't be the lowest by the other methods. These calculations missed their check against measurements. ωB97M-V's barriers are 13 kJ/mol (17%) off on average for molecules in water, and order 49 of 53 clearly different pairs rightly, but its differences are about as far off as the measured ones are large. Against films' etch rates it's 27 kJ/mol (30%) off for Si, Ge and their compounds, and 44 (54%) too low for metals' oxides. It orders only 24 of 35 clear pairs of films rightly, and wrongly makes nitride faster than silica in dilute HF, and Ge slower than Si in H₂O₂."], "members": [{"member": "Si(OH)₃–SiH₃", "ωB97M-V": 92.8, "PBE0-D3(BJ)": 88.6, "r²SCAN-D4": 84.2, "LC-ωPBE-D3(BJ)": 106.7, "CCSD(T)": 106.3, "ωB97M-V in C-PCM": 98.0}, {"member": "Si(SiH₃)(OH)₂–SiH₃", "ωB97M-V": 88.2, "PBE0-D3(BJ)": 84.2, "r²SCAN-D4": 78.9, "LC-ωPBE-D3(BJ)": 102.1, "ωB97M-V in C-PCM": 95.1}, {"member": "Si(SiH₃)₂(OH)–SiH₃", "ωB97M-V": 102.1, "PBE0-D3(BJ)": 101.7, "r²SCAN-D4": 94.8, "LC-ωPBE-D3(BJ)": 114.2, "ωB97M-V in C-PCM": 113.5}], "agreement": {"margin": 4.0, "all methods": {"on_each_member's_sign": {"agree": 3, "disagree": 0}, "on_each_pair's_order": {"agree": 2, "disagree": 0, "too_close_to_tell": 1}}, "PBE0-D3(BJ) against ωB97M-V": {"on_each_member's_sign": {"agree": 3, "disagree": 0}, "on_each_pair's_order": {"agree": 3, "disagree": 0}, "mean_difference": -2.87, "mean_absolute_difference_as_percent_of_the_mean_size": 3.0, "mean_absolute_difference_in_changes_between_members_as_percent_of_their_mean_size": 27.3}, "r²SCAN-D4 against ωB97M-V": {"on_each_member's_sign": {"agree": 3, "disagree": 0}, "on_each_pair's_order": {"agree": 3, "disagree": 0}, "mean_difference": -8.4, "mean_absolute_difference_as_percent_of_the_mean_size": 8.9, "mean_absolute_difference_in_changes_between_members_as_percent_of_their_mean_size": 14.4}, "LC-ωPBE-D3(BJ) against ωB97M-V": {"on_each_member's_sign": {"agree": 3, "disagree": 0}, "on_each_pair's_order": {"agree": 3, "disagree": 0}, "mean_difference": 13.3, "mean_absolute_difference_as_percent_of_the_mean_size": 14.1, "mean_absolute_difference_in_changes_between_members_as_percent_of_their_mean_size": 12.9}, "ωB97M-V in C-PCM against ωB97M-V": {"on_each_member's_sign": {"agree": 3, "disagree": 0}, "on_each_pair's_order": {"agree": 2, "disagree": 0, "too_close_to_tell": 1}, "mean_difference": 7.83, "mean_absolute_difference_as_percent_of_the_mean_size": 8.3, "mean_absolute_difference_in_changes_between_members_as_percent_of_their_mean_size": 44.6}}}, {"quantity": "the free energy of the whole reaction with the neutral reagent, between separate molecules with no explicit water at 25 °C, in kJ/mol", "methods_and_checks": ["Each cluster is a free molecule, whose name gives the bond that breaks after a dash, or as atoms 1 and 2 of its SMILES, and one step's rate isn't a film's etch rate. The functionals' values are def2-TZVPD single points by PySCF 2.15.1, in SMD water unless another continuum is named, on B3LYP-D4's structures, which a learned potential proposed, and with B3LYP-D4's vibrations. Any CCSD(T) is Psi4 1.11's DLPNO, with MP2's correction to the basis limit and ωB97M-V's solvation. The separate reactants are the cluster alone, and the etchant with its waters, each at 1 mol/L but for water, which is pure.", "Against eight measured equilibria, ωB97M-V's net reactions are 28 kJ/mol (109%) too favourable for the four in which HF replaces a borate's OH, and 6 (47%) off on average for the rest."], "members": [{"member": "Si(OH)₃–SiH₃", "ωB97M-V": -129.6, "PBE0-D3(BJ)": -109.9, "r²SCAN-D4": -124.5, "LC-ωPBE-D3(BJ)": -115.9, "CCSD(T)": -125.7, "ωB97M-V in C-PCM": -133.7}, {"member": "Si(SiH₃)(OH)₂–SiH₃", "ωB97M-V": -127.6, "PBE0-D3(BJ)": -106.6, "r²SCAN-D4": -122.2, "LC-ωPBE-D3(BJ)": -113.1, "CCSD(T)": -122.5, "ωB97M-V in C-PCM": -131.7}, {"member": "Si(SiH₃)₂(OH)–SiH₃", "ωB97M-V": -99.7, "PBE0-D3(BJ)": -76.8, "r²SCAN-D4": -91.1, "LC-ωPBE-D3(BJ)": -84.8, "CCSD(T)": -93.1, "ωB97M-V in C-PCM": -104.0}], "agreement": {"margin": 4.0, "all methods": {"on_each_member's_sign": {"agree": 3, "disagree": 0}, "on_each_pair's_order": {"agree": 2, "disagree": 0, "too_close_to_tell": 1}}, "PBE0-D3(BJ) against ωB97M-V": {"on_each_member's_sign": {"agree": 3, "disagree": 0}, "on_each_pair's_order": {"agree": 2, "disagree": 0, "too_close_to_tell": 1}, "mean_difference": 21.2, "mean_absolute_difference_as_percent_of_the_mean_size": 17.8, "mean_absolute_difference_in_changes_between_members_as_percent_of_their_mean_size": 10.7}, "r²SCAN-D4 against ωB97M-V": {"on_each_member's_sign": {"agree": 3, "disagree": 0}, "on_each_pair's_order": {"agree": 2, "disagree": 0, "too_close_to_tell": 1}, "mean_difference": 6.37, "mean_absolute_difference_as_percent_of_the_mean_size": 5.4, "mean_absolute_difference_in_changes_between_members_as_percent_of_their_mean_size": 11.7}, "LC-ωPBE-D3(BJ) against ωB97M-V": {"on_each_member's_sign": {"agree": 3, "disagree": 0}, "on_each_pair's_order": {"agree": 2, "disagree": 0, "too_close_to_tell": 1}, "mean_difference": 14.4, "mean_absolute_difference_as_percent_of_the_mean_size": 12.1, "mean_absolute_difference_in_changes_between_members_as_percent_of_their_mean_size": 4.0}, "CCSD(T) against ωB97M-V": {"on_each_member's_sign": {"agree": 3, "disagree": 0}, "on_each_pair's_order": {"agree": 2, "disagree": 0, "too_close_to_tell": 1}, "mean_difference": 5.2, "mean_absolute_difference_as_percent_of_the_mean_size": 4.4, "mean_absolute_difference_in_changes_between_members_as_percent_of_their_mean_size": 9.0}, "ωB97M-V in C-PCM against ωB97M-V": {"on_each_member's_sign": {"agree": 3, "disagree": 0}, "on_each_pair's_order": {"agree": 2, "disagree": 0, "too_close_to_tell": 1}, "mean_difference": -4.17, "mean_absolute_difference_as_percent_of_the_mean_size": 3.5, "mean_absolute_difference_in_changes_between_members_as_percent_of_their_mean_size": 0.7}}}]}